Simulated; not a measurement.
{"formula": "CuPdSe", "space_group": "C2/m", "property": "electric field gradients and quadrupole couplings", "method": {"name": "r²SCAN", "program": "dft", "known_error": "In our tests on 74 crystals, 83 quadrupole couplings of various elements lay typically 10% from the measured ones, and within 25% four times in five, though small ones can be far off."}, "notes": ["The gradients are for atoms at rest. Vzz is the tensor's principal value of largest size. A coupling is the size of eQVzz/h, for the isotope's tabulated quadrupole moment Q (Stone, IAEA, INDC(NDS)-0833, 2021)."], "caution": "Some of these results are doubtful; see the notes after them.", "structure": {"cell": {"a": 7.227, "b": 5.063, "c": 5.671, "beta": 106.81}, "sites": [["Cu", "4e", 0.25, 0.25, 0], ["Pd", "4i", 0.0593, 0, 0.2717], ["Se", "4i", 0.3289, 0, 0.6869]], "relaxed_in": "r²SCAN", "starting_structure": "a calculated one from the Alexandria database"}, "values": {"sites": {"Cu": {"Vzz_1e21_V_per_m2": -3.1, "asymmetry": 0.59, "Vzz_axis": "at 84° to its shortest bond (to Se)", "isotope": "63Cu", "quadrupole_coupling_size_MHz": 16.5, "highest_NQR_line_MHz": 8.72}, "Pd": {"Vzz_1e21_V_per_m2": null}, "Se": {"Vzz_1e21_V_per_m2": 6.08, "asymmetry": 0.5}}}, "ground_state": {"method": "r²SCAN", "program": "dft", "energy_above_hull_meV_per_atom": 107, "magnetic_order": "none"}, "notes_on_the_results": {"notes": ["In 10²¹ V/m², Vzz comes out as −3.85 (asymmetry 0.66) at Pd. That isn't given as a value, since it's what is left of large parts that cancel, on which our codes have disagreed.", "By Löwdin's projections, Cu's d orbitals hold 9.75 electrons, and dxy + dx²−y² − (dxz + dyz)/2 − dz² is −0.02, with z along the axis of Vzz. These counts move charge from anions to cations, so they compare only between sites with like neighbours, and to about 0.03 electron. A positive imbalance makes Vzz more positive, but uneven p orbitals, which aren't counted, often outweigh it.", "At Se, a coarser mesh of k-points may change the gradient by up to a quarter, or by 0.04 × 10²¹ V/m² where it is small."]}, "run_times": {"this_property": ["r²SCAN single point with electric field gradients, 2 runs (6 atoms): 15 s (1,944 k-points) and 38 s (4,332 k-points) on 16 vCPUs (Intel Xeon).", "r²SCAN single point (6 atoms, 968 k-points): 66 s on 4 vCPUs (Intel Xeon).", "Together these used 19 vCPU-minutes."]}}